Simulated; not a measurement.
{"formula": "Ti5NiIr4", "space_group": "P4/mmm", "property": "plasma frequency and Fermi velocity", "method": {"name": "r²SCAN", "program": "The DFT code and BoltzTraP2 26.3.1", "known_error": "In our tests on 28 metals, its plasma frequencies missed the measured ones by 13% in the median and were mostly too high, most of all in the magnets Fe and FeSn, at 1.7 and 2.6 times the measured."}, "notes": ["BoltzTraP2 interpolated the bands from 918 irreducible k-points. The sums over the Fermi surface are at 300 K, without spin–orbit coupling. The plasma frequency is Drude's, unscreened. All electrons are taken to have one mean free path λ, which isn't calculated. Correlations that make electrons heavier are left out."], "structure": {"cell": {"a": 2.941, "c": 16.838}, "sites": [["Ti", "1a", 0, 0, 0], ["Ti", "2g", 0, 0, 0.2054], ["Ti", "2g", 0, 0, 0.4083], ["Ni", "1d", 0.5, 0.5, 0.5], ["Ir", "2h", 0.5, 0.5, 0.1042], ["Ir", "2h", 0.5, 0.5, 0.3086]], "relaxed_in": "r²SCAN", "starting_structure": "a calculated one from the Alexandria database"}, "values": {"plasma_frequency_eV": 4.58, "rms_fermi_velocity_1e5_m_per_s": 3.54, "resistivity_times_mean_free_path_1e-16_ohm_m2": 9.15, "lowest_plasma_frequency_eV": 4.55, "highest_plasma_frequency_eV": 4.6, "resistivity_times_mean_free_path_along_best_axis_1e-16_ohm_m2": 8.87, "resistivity_times_mean_free_path_along_worst_axis_1e-16_ohm_m2": 9.76}, "ground_state": {"method": "r²SCAN", "program": "dft", "energy_above_hull_meV_per_atom": 49, "magnetic_order": "none"}, "notes_on_the_results": {"notes": ["The plasma frequency is 4.60 eV in the ab plane and 4.55 along c, with a root mean square of 4.58. On their own k-mesh, these sums have 0.94 states per eV and atom at the Fermi level.", "The resistivity times λ is 8.87 × 10⁻¹⁶ Ω m² in the ab plane and 9.76 along c, with a harmonic mean of 9.15."]}, "run_times": {"this_property": ["r²SCAN single point with band energies (10 atoms, 507 k-points, bands at 63 k-points): 28 s on 4 vCPUs (Intel Xeon).", "r²SCAN single point with band energies, 6 runs (10 atoms, 507 k-points): from 9 s (bands at 156 k-points) to 24 s (bands at 918 k-points) on 16 vCPUs, summing to 87 s.", "BoltzTraP2, band interpolation and Boltzmann transport, 4 runs (10 atoms): from 7 s (12 bands, 63 irreducible k-points) to 15 s (14 bands, 918 irreducible k-points) on 4 vCPUs (AMD EPYC), summing to 40 s.", "Together these used 28 vCPU-minutes."]}}